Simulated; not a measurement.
{"formula": "KCuSe3", "space_group": "C2/c", "property": "electric field gradients and quadrupole couplings", "method": {"name": "r²SCAN+rVV10", "program": "dft", "known_error": "In our tests on 74 crystals, 83 quadrupole couplings of various elements lay typically 10% from the measured ones, and within 25% four times in five, though small ones can be far off."}, "notes": ["The gradients are for atoms at rest. Vzz is the tensor's principal value of largest size. A coupling is the size of eQVzz/h, for the isotope's tabulated quadrupole moment Q (Stone, IAEA, INDC(NDS)-0833, 2021). A site's number counts its element's sites in the structure's order."], "caution": "Some of these results are doubtful; see the notes after them.", "values": {"sites": {"K": {"Vzz_1e21_V_per_m2": -0.89, "asymmetry": 0.47, "isotope": "39K", "quadrupole_coupling_size_MHz": 1.3, "highest_NQR_line_MHz": 0.675}, "Cu": {"Vzz_1e21_V_per_m2": 4.74, "asymmetry": 0.64, "Vzz_axis": "at 13° to its shortest bond (to Se)", "isotope": "63Cu", "quadrupole_coupling_size_MHz": 25.2, "highest_NQR_line_MHz": 13.4}, "Se1": {"Vzz_1e21_V_per_m2": -52.5, "asymmetry": 0.68}, "Se2": {"Vzz_1e21_V_per_m2": 44.7, "asymmetry": 0.61}}}, "structure": {"cell": {"a": 6.857, "b": 9.831, "c": 7.299, "beta": 102.49}, "sites": [["K", "4e", 0, 0.2086, 0.25], ["Cu", "4e", 0, 0.5618, 0.25], ["Se", "4e", 0, 0.8194, 0.25], ["Se", "8f", 0.216, 0.4576, 0.0619]], "relaxed_in": "r²SCAN+rVV10", "starting_structure": "a calculated one from the Alexandria database"}, "ground_state": {"method": "r²SCAN+rVV10", "program": "dft", "energy_above_hull_meV_per_atom": 46, "magnetic_order": "none"}, "notes_on_the_results": {"notes": ["By Löwdin's projections, Cu's d orbitals hold 9.69 electrons, and dxy + dx²−y² − (dxz + dyz)/2 − dz² is +0.13, with z along the axis of Vzz. These counts move charge from anions to cations, so they compare only between sites with like neighbours, and to about 0.03 electron. A positive imbalance makes Vzz more positive, but uneven p orbitals, which aren't counted, often outweigh it.", "At K, Se1 and Se2, a coarser mesh of k-points may change the gradient by up to a quarter, or by 0.04 × 10²¹ V/m² where it is small.", "The remaining notes are on the crystal's structure and ground state.", "The crystal's relaxation began in space group P-1 with 10 atoms in the primitive cell, and ended within 0.03 Å of the higher symmetry of space group C2/c."]}, "run_times": {"this_property": ["r²SCAN+rVV10 single point with electric field gradients, 2 runs (10 atoms): 46 s (847 k-points) and 82 s (1,920 k-points) on 16 vCPUs (Intel Xeon).", "r²SCAN+rVV10 single point (10 atoms, 420 k-points): 38 s on 16 vCPUs (Intel Xeon).", "Together these used 44 vCPU-minutes."]}}